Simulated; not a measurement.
{"formula": "CaCuP", "space_group": "P6_3/mmc", "property": "phonon spectrum", "method": {"name": "harmonic phonons by finite displacements in r²SCAN", "program": "The DFT code for the forces and phonopy 4.13 for the interpolation, with our own scripts for the force constants and sums", "known_error": "In our tests on crystals that r²SCAN makes metals without moments, the entropy at 298 K was typically 2% from the measured one and at worst 13% too low (13 crystals), the highest optical frequency at Γ, without any longitudinal shift, typically 4% and at worst 14% (14), and the zone's boundary wasn't tested."}, "notes": ["The force constants are from frozen waves at 4 distinct wavevectors, on a superlattice that is at least 8 Å across.", "The electrons are smeared by 0.15 eV, which weakens any anomaly that comes from the Fermi surface.", "On a superlattice under 10 Å across the displacements may be off by 5% or more, since it has few of the long waves on which they rest.", "The sums over the modes are given whether or not the crystal survives to each temperature, and leave out anharmonicity, thermal expansion and the electrons' part.", "The k-points can move a metal's low modes far: in our tests a denser mesh raised one by half in one metal, and made a large imaginary one real in another.", "An instability that the Fermi surface causes between the calculated wavevectors could be missed, as could a weak one to a uniform strain.", "The Debye temperature is that of a Debye spectrum with the same mean frequency, and can lie far from the usual one, which rests on the sound waves.", "The dispersion's lines are in the reciprocal axes of the conventional cell, and run from Γ up to the wave that doubles the primitive cell. A point with * is interpolated, which is least sure for the lowest branches, and can make a real mode imaginary. On a superlattice under 10 Å across, a low mode with * can be off by half or more, as one was in our test of HfVGe."], "caution": "Some of these results are doubtful; see the notes after them.", "structure": {"cell": {"a": 4.01, "c": 7.895}, "sites": [["Ca", "2a", 0, 0, 0], ["Cu", "2c", "1/3", "2/3", 0.25], ["P", "2d", "1/3", "2/3", 0.75]], "relaxed_in": "r²SCAN", "starting_structure": "a calculated one from the Materials Project"}, "values": {"has_imaginary_modes": false, "highest_frequency_cm-1": 344, "optical_frequencies_at_gamma_cm-1": [102, 102, 125, 155, 155, 157, 179, 179, 207, 227, 260, 297, 297, 301, 301], "frequencies_at_zone_boundary_cm-1": {"A": [66, 66, 66, 66, 95, 95, 170, 170, 170, 170, 181, 181, 274, 274, 299, 299, 299, 299], "M": [102, 117, 122, 131, 151, 159, 161, 164, 168, 177, 180, 195, 204, 230, 318, 326, 341, 341], "L": [118, 118, 120, 120, 152, 152, 162, 162, 169, 169, 191, 191, 215, 215, 322, 322, 341, 341]}, "dispersion_cm-1": {"(ζ, 0, 0)": {"ζ = 0": [0, 0, 0, 102, 102, 125, 155, 155, 157, 179, 179, 207, 227, 260, 297, 297, 301, 301], "ζ = 1/8*": [43, 45, 79, 105, 115, 119, 157, 157, 166, 176, 181, 203, 221, 251, 300, 303, 305, 308], "ζ = 1/4*": [82, 82, 111, 113, 136, 144, 157, 160, 170, 183, 190, 193, 206, 231, 307, 314, 318, 322], "ζ = 3/8*": [103, 108, 117, 119, 150, 157, 163, 164, 172, 180, 183, 200, 202, 220, 315, 322, 334, 336], "ζ = 1/2": [102, 117, 122, 131, 151, 159, 161, 164, 168, 177, 180, 195, 204, 230, 318, 326, 341, 341]}, "(ζ, ζ, 0)": {"ζ = 0": [0, 0, 0, 102, 102, 125, 155, 155, 157, 179, 179, 207, 227, 260, 297, 297, 301, 301], "ζ = 1/6*": [93, 97, 110, 119, 139, 151, 154, 169, 176, 184, 190, 190, 200, 223, 312, 314, 325, 326], "ζ = 1/4*": [110, 118, 128, 134, 146, 150, 166, 173, 175, 181, 183, 197, 204, 212, 320, 323, 339, 340], "ζ = 1/3*": [116, 116, 134, 143, 159, 159, 161, 161, 167, 175, 192, 192, 212, 212, 325, 325, 342, 344], "ζ = 1/2": [102, 117, 122, 131, 151, 159, 161, 164, 168, 177, 180, 195, 204, 230, 318, 326, 341, 341]}, "(0, 0, ζ)": {"ζ = 0": [0, 0, 0, 102, 102, 125, 155, 155, 157, 179, 179, 207, 227, 260, 297, 297, 301, 301], "ζ = 1/8*": [18, 18, 29, 99, 99, 123, 157, 157, 159, 178, 178, 215, 218, 268, 298, 298, 300, 300], "ζ = 1/4*": [35, 35, 56, 91, 91, 118, 161, 161, 165, 176, 176, 204, 235, 278, 298, 298, 300, 300], "ζ = 3/8*": [51, 51, 78, 80, 80, 108, 165, 165, 172, 174, 174, 192, 257, 281, 298, 298, 300, 300], "ζ = 1/2": [66, 66, 66, 66, 95, 95, 170, 170, 170, 170, 181, 181, 274, 274, 299, 299, 299, 299]}}, "density_of_states": {"bin_width_cm-1": 20, "percent_of_modes": [0, 0, 1, 1, 3, 12, 7, 10, 20, 12, 7, 2, 1, 0, 0, 9, 10, 3]}, "mean_frequency_cm-1": 195, "mean_frequency_by_element_cm-1": {"Ca": 178, "Cu": 151, "P": 255}, "debye_temperature_of_the_mean_frequency_K": 374, "widest_gap_cm-1": 16, "branch_groups": [{"branches": 14, "range_cm-1": [0, 281], "kinetic_energy_percent": {"Ca": 42, "Cu": 39, "P": 18}}, {"branches": 4, "range_cm-1": [297, 344], "kinetic_energy_percent": {"P": 86, "Cu": 12}}], "zero_point_energy_meV_per_atom": 36.2, "vibrational_free_energy_meV_per_atom": {"50 K": 36, "100 K": 33, "200 K": 18, "298 K": -8, "600 K": -129, "1000 K": -349}, "vibrational_entropy_J_per_K_mol_atoms": {"50 K": 1.8, "100 K": 8.3, "200 K": 20.7, "298 K": 29.5, "600 K": 46.2, "1000 K": 58.8}, "isochoric_heat_capacity_J_per_K_mol_atoms": {"50 K": 5.1, "100 K": 14.0, "200 K": 20.9, "298 K": 23.0, "600 K": 24.4, "1000 K": 24.8}, "isochoric_specific_heat_at_298_K_J_per_g_K": 0.512, "mean_on_site_force_constant_N_per_m": {"Ca": 79, "Cu": 99, "P": 132}, "rms_displacement_along_one_axis_at_298_K_Å": {"Ca": 0.087, "Cu": 0.087, "P": 0.082}, "rms_displacement_along_one_axis_at_0_K_Å": {"Ca": 0.05, "Cu": 0.045, "P": 0.05}, "rms_displacement_by_axis_at_298_K_Å": {"Ca": {"c": 0.085, "perpendicular to c": 0.088}, "Cu": {"c": 0.095, "perpendicular to c": 0.082}, "P": {"c": 0.099, "perpendicular to c": 0.073}}}, "ground_state": {"method": "r²SCAN", "program": "dft", "energy_above_hull_meV_per_atom": 0, "magnetic_order": "none"}, "notes_on_the_results": {"notes": ["The zone's boundary is listed only where a wave doubles the cell. The softest mode there has 55% of its kinetic energy on Cu, 23% on Ca and 22% on P, and moves the atoms mostly perpendicular to c.", "It's calculated as a metal, without LO–TO splitting, so if the real crystal has a gap, the top of each band of modes may be too low.", "The remaining notes are on the crystal's structure and ground state.", "The ground state's bands, in r²SCAN, touch or overlap only slightly, and that functional can close a real gap."]}, "run_times": {"this_property": ["r²SCAN single point (6 atoms, 1,152 k-points): 15 s on 4 vCPUs (Intel Xeon).", "r²SCAN single point, 15 runs: from 14 s (6 atoms, 1,152 k-points) to 73 s (12 atoms, 576 k-points) on 16 vCPUs, summing to 11 min.", "phonopy, phonon spectrum and thermal properties from given force constants (6 atoms): 2 s on 4 vCPUs (AMD EPYC).", "phonopy, phonon density of states from given force constants (6 atoms): 2 s on 4 vCPUs (AMD EPYC).", "phonopy, phonon dispersion from given force constants (6 atoms): 2 s on 4 vCPUs (AMD EPYC).", "Together these used 3.0 vCPU-hours."]}}